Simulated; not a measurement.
{"formula": "Ca4Ag2Sn", "space_group": "R-3m", "property": "plasma frequency and Fermi velocity", "method": {"name": "r²SCAN", "program": "The DFT code and BoltzTraP2 26.3.1", "known_error": "In our tests on 28 metals, its plasma frequencies missed the measured ones by 13% in the median and were mostly too high, most of all in the magnets Fe and FeSn, at 1.7 and 2.6 times the measured."}, "notes": ["BoltzTraP2 interpolated the bands from 290 irreducible k-points. The sums over the Fermi surface are at 300 K, without spin–orbit coupling. The plasma frequency is Drude's, unscreened. All electrons are taken to have one mean free path λ, which isn't calculated. Correlations that make electrons heavier are left out."], "values": {"plasma_frequency_eV": 3.19, "rms_fermi_velocity_1e5_m_per_s": 6.62, "resistivity_times_mean_free_path_1e-16_ohm_m2": 33.0, "lowest_plasma_frequency_eV": 3.08, "highest_plasma_frequency_eV": 3.4, "resistivity_times_mean_free_path_along_best_axis_1e-16_ohm_m2": 30.2, "resistivity_times_mean_free_path_along_worst_axis_1e-16_ohm_m2": 34.5}, "structure": {"cell": {"a": 5.24, "c": 25.544}, "sites": [["Ca", "6c", 0, 0, 0.1273], ["Ca", "6c", 0, 0, 0.3795], ["Ag", "6c", 0, 0, 0.2509], ["Sn", "3a", 0, 0, 0]], "relaxed_in": "r²SCAN", "starting_structure": "a calculated one from the Alexandria database"}, "ground_state": {"method": "r²SCAN", "program": "dft", "energy_above_hull_meV_per_atom": 105, "magnetic_order": "none"}, "notes_on_the_results": {"notes": ["The plasma frequency is 3.08 eV in the ab plane and 3.40 along c, with a root mean square of 3.19. On their own k-mesh, these sums have 0.26 states per eV and atom at the Fermi level.", "The resistivity times λ is 34.5 × 10⁻¹⁶ Ω m² in the ab plane and 30.2 along c, with a harmonic mean of 33.0."]}, "run_times": {"this_property": ["r²SCAN single point with band energies (7 atoms, 256 k-points, bands at 48 k-points): 16 s on 4 vCPUs (AMD EPYC).", "r²SCAN single point with band energies, 4 runs (7 atoms, 256 k-points): from 6 s (bands at 290 k-points) to 12 s (bands at 320 k-points) on 16 vCPUs (AMD EPYC), summing to 36 s.", "BoltzTraP2, band interpolation and Boltzmann transport, 3 runs (7 atoms, 3 bands): from 3 s (48 irreducible k-points) to 5 s (290 irreducible k-points) on 4 vCPUs, summing to 12 s.", "Together these used 11 vCPU-minutes."]}}